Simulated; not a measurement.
{"series": "The resistance of grain boundaries in Nb (bcc): the misorientation of the (113) twin, on other planes through [1-10]", "what_changes": "the plane's inclination to (113). A member keeps its usual name, which may be another description of the same boundary.", "about": "These values are gathered from the members' own records, and the series may have further members that aren't given here. A pair of members is compared in the methods that have both. The methods disagree on it if two put it in opposite orders, each by more than any stated margin, and it's otherwise too close to tell if one is within that margin. Signs are counted likewise. A percentage is null where the mean size is within the margin. Agreement between methods doesn't show that they're right.", "quantities": [{"quantity": "the specific resistance at 300 K, in fΩ m²", "methods_and_checks": ["Landauer transmission from plane-wave DFT, in r²SCAN, PBEsol and LAK (the meta-GGA of Lebeda, Aschebrock and Kümmel), across one flat, ordered boundary that r²SCAN relaxed from potentials' proposals. The resistance leaves out the perfect crystals' ballistic one. This method missed its lab check. As a share of what measured polycrystals show for each boundary crossed, which is itself uncertain by up to twofold, the median resistance of clean coincidence boundaries was about 90% in Al, 20% in Cu and 20% in Ni. Against less certain measurements it was about 50% in Au and 80% in Mo. Aluminium's coherent twin resisted 9 times as much as in its one measurement, in each of two programs. Earlier studies by this method missed too, as real boundaries in bulk metals resisted more than the calculated ones."], "members": [{"member": "Σ11 (113)[1-10] symmetric tilt boundary, at 0.0°", "r²SCAN": 0.605, "PBEsol": 0.585, "LAK": 0.624}, {"member": "Σ11 (554)/(-1-18)[1-10] asymmetric tilt boundary, at 35.3°", "note": "In the transmission's longer slab r²SCAN leaves a force of 0.10 eV/Å on a relaxed atom.", "r²SCAN": 0.682, "PBEsol": 0.657, "LAK": 0.714}, {"member": "Σ11 (332)[1-10] symmetric tilt boundary, at 90.0°", "note": "In the transmission's longer slab r²SCAN leaves a force of 0.11 eV/Å on a relaxed atom.", "r²SCAN": 0.506, "PBEsol": 0.486, "LAK": 0.527}], "agreement": {"margin": 0.02, "all methods": {"on_each_member's_sign": {"agree": 3, "disagree": 0}, "on_each_pair's_order": {"agree": 3, "disagree": 0}}, "PBEsol against r²SCAN": {"on_each_member's_sign": {"agree": 3, "disagree": 0}, "on_each_pair's_order": {"agree": 3, "disagree": 0}, "mean_difference": -0.0217, "mean_absolute_difference_as_percent_of_the_mean_size": 3.6, "mean_absolute_difference_in_changes_between_members_as_percent_of_their_mean_size": 2.8}, "LAK against r²SCAN": {"on_each_member's_sign": {"agree": 3, "disagree": 0}, "on_each_pair's_order": {"agree": 3, "disagree": 0}, "mean_difference": 0.024, "mean_absolute_difference_as_percent_of_the_mean_size": 4.0, "mean_absolute_difference_in_changes_between_members_as_percent_of_their_mean_size": 7.4}}}]}